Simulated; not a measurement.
{"formula": "Ba2Au3ZnSn4", "space_group": "P-4m2", "property": "electric field gradients and quadrupole couplings", "method": {"name": "r²SCAN", "program": "dft", "known_error": "These runs use's own PAW data, which differ from the ground state's."}, "notes": ["The gradients are for atoms at rest. Vzz is the tensor's principal value of largest size. A coupling is the size of eQVzz/h, for the isotope's tabulated quadrupole moment Q (Stone, IAEA, INDC(NDS)-0833, 2021). A site's number counts its element's sites in the structure's order.", "Spin–orbit coupling is left out, which can move the gradients at and beside Au and Sn. In our tests it moved some heavy elements' by next to nothing, and Bi's in Bi₂Se₃ by over half."], "caution": "Some of these results are doubtful; see the notes after them.", "values": {"sites": {"Ba": {"Vzz_1e21_V_per_m2": 4.4, "asymmetry": 0.45, "isotope": "137Ba", "quadrupole_coupling_size_MHz": 25.1, "highest_NQR_line_MHz": 13.0}, "Au1": {"Vzz_1e21_V_per_m2": -8.88, "asymmetry": 0.0, "Vzz_axis": "along c", "isotope": "197Au", "quadrupole_coupling_size_MHz": 118, "highest_NQR_line_MHz": 58.8}, "Au2": {"Vzz_1e21_V_per_m2": -5.7, "asymmetry": 0.08, "Vzz_axis": "along c (towards a neighbouring Sn)", "isotope": "197Au", "quadrupole_coupling_size_MHz": 75.3, "highest_NQR_line_MHz": 37.7}, "Zn": {"Vzz_1e21_V_per_m2": -3.2, "asymmetry": 0.0, "isotope": "67Zn", "quadrupole_coupling_size_MHz": 9.45, "highest_NQR_line_MHz": 2.84}, "Sn1": {"Vzz_1e21_V_per_m2": -14.8, "asymmetry": 0.0}, "Sn2": {"Vzz_1e21_V_per_m2": -13.0, "asymmetry": 0.0}, "Sn3": {"Vzz_1e21_V_per_m2": -3.07, "asymmetry": 0.53}}}, "structure": {"cell": {"a": 4.785, "c": 11.397}, "sites": [["Ba", "2g", 0, 0.5, 0.2428], ["Au", "1a", 0, 0, 0], ["Au", "2g", 0, 0.5, 0.6323], ["Zn", "1b", 0.5, 0.5, 0], ["Sn", "1c", 0.5, 0.5, 0.5], ["Sn", "1d", 0, 0, 0.5], ["Sn", "2g", 0, 0.5, 0.8736]], "relaxed_in": "r²SCAN", "starting_structure": "a calculated one from the Alexandria database"}, "ground_state": {"method": "r²SCAN", "program": "dft", "energy_above_hull_meV_per_atom": 0, "magnetic_order": "none"}, "notes_on_the_results": {"notes": ["By Löwdin's projections in the DFT code, Au1's d orbitals hold 9.66 electrons, and dxy + dx²−y² − (dxz + dyz)/2 − dz² is +0.01, with z along the axis of Vzz; Au2's d orbitals hold 9.62 electrons, and dxy + dx²−y² − (dxz + dyz)/2 − dz² is −0.01, with z along the axis of Vzz. These counts move charge from anions to cations, so they compare only between sites with like neighbours, and to about 0.03 electron. A positive imbalance makes Vzz more positive, but uneven p orbitals, which aren't counted, often outweigh it.", "The gradient at Au1 and Au2 is less sure than the known error says. Those of linear gold(I) were 11 to 38% too small, and those of square-planar gold(III) up to 1.9 mm/s off, most of all where the measured one is near zero.", "At Ba, Zn, Sn1, Sn2 and Sn3, a coarser mesh of k-points may change the gradient by up to a quarter, or by 0.04 × 10²¹ V/m² where it is small."]}, "run_times": {"this_property": ["r²SCAN single point with electric field gradients (10 atoms, 1,440 k-points): 2.3 min on 4 vCPUs (Intel Xeon).", "r²SCAN single point with electric field gradients on a coarser k-mesh as a check (10 atoms, 726 k-points): 45 s on 4 vCPUs (Intel Xeon).", "r²SCAN single point (10 atoms, 300 k-points): 31 s on 4 vCPUs (AMD EPYC).", "Together these used 14 vCPU-minutes."]}}